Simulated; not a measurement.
{"formula": "HfNbRh6", "space_group": "P-6m2", "property": "orbital make-up of the electronic states", "method": {"name": "r²SCAN, with Löwdin's projections of the states", "program": "our DFT code", "known_error": "In our tests on 61 crystals, our DFT code and VASP agreed within 0.05 eV on a centre and 1 point on a share nine times in ten, but another choice of orbitals often changes a share by 10 to 60% of itself, and typically moves a centre by 0.1 eV, or by 0.3 for an early metal's d and 0.7 for a metal's p."}, "notes": ["Our DFT code projects the states on free atoms' orbitals, made orthogonal by Löwdin's method, and our own script averages over energy, so counts and shares are approximate.", "A shell's centre is the mean energy of the middle 80% of its filled states, over all its element's atoms, and its marks are the means around their 10% and 90% points. Its count includes its share of the bonds, so a formally empty shell has one too.", "Energies are from the Fermi level, and states are counted down to −12 eV, or −17 for Hf 5d and Nb 4d. A shell may have gaps between its marks, so its centre is a mean and needn't be a level. Weight in a distant band can pull a mark far out, and the centre too.", "Densities of states are of both spins, and are converged to about 5%, except beside narrow peaks and in dips. Those at the Fermi level are averaged over about 0.1 eV, so beside a steep edge they take in its tail.", "The rest of the states lies in shells that aren't named, such as most elements' outer s, or in no orbital, as between the atoms. Most metals' empty p shells aren't projected on, so their neighbours' counts and shares take in part of that weight.", "These states are calculated without spin–orbit coupling, which would split Hf 5d."], "values": {"filled_shells": {"Hf 5d": {"electrons_per_atom": 2.9, "centre_eV": -2.95, "lower_mark_eV": -5.2, "upper_mark_eV": -0.5}, "Nb 4d": {"electrons_per_atom": 4.0, "centre_eV": -2.93, "lower_mark_eV": -5.2, "upper_mark_eV": -0.6}, "Rh 4d": {"electrons_per_atom": 8.2, "centre_eV": -2.88, "lower_mark_eV": -5.0, "upper_mark_eV": -0.9}}, "states_at_the_fermi_level_per_eV_per_atom": 0.85, "mean_states_per_eV_per_atom_in_ranges_from_the_fermi_level": {"−1.5 to 0 eV": 1.1, "−0.3 to 0 eV": 0.8, "0 to 0.3 eV": 0.79, "0 to 1.5 eV": 0.6}, "shares_at_the_fermi_level_percent": {"Rh 4d": 58, "Nb 4d": 17, "Hf 5d": 13, "the rest": 13}, "states_at_the_fermi_level_per_eV_per_atom_of_its_element": {"Hf 5d": 0.85, "Nb 4d": 1.13, "Rh 4d": 0.65}}, "structure": {"cell": {"a": 5.547, "c": 4.432}, "sites": [["Hf", "1a", 0, 0, 0], ["Nb", "1d", "1/3", "2/3", 0.5], ["Rh", "3j", 0.5019, 0.4981, 0], ["Rh", "3k", 0.8287, 0.1713, 0.5]], "relaxed_in": "r²SCAN", "starting_structure": "a calculated one from the Alexandria database"}, "ground_state": {"method": "r²SCAN", "program": "our DFT code", "energy_above_hull_meV_per_atom": 41, "magnetic_order": "none"}, "notes_on_the_results": {"notes": ["Within 1.5 eV of the Fermi level the density of states, per eV and atom and averaged over about 0.1 eV, is highest (1.56) at −1.15 eV. Within 1.5 eV of the Fermi level it is lowest (0.075) at +0.95 eV.", "The remaining notes are on the crystal's structure and ground state.", "The crystal lies 41 meV per atom above another structure of this formula, one built by analogy with a form of HfNbIr₆, in space group P4/mmm."]}, "run_times": {"this_property": ["Our DFT code, r²SCAN single point with density of states (8 atoms, 8×8×8 k-mesh, 2,940-point k-mesh for the density of states): 50 s on 4 vCPUs (AMD EPYC)."]}}